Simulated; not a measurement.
{"step": "RuH(PF2)2(PF3)2* → RuH(PF2)(PF3)2* + PF2*", "face": "Ru(0001)", "about": "Part of a network of reactions for the thermal atomic layer deposition of Ru on itself. The slab was cut from the crystal at rev-vdW-DF2's lattice (a = 2.711, c = 4.276 Å), and is 6.4 Å thick, with its lowest 50% of atoms held. In rev-vdW-DF2's tests of this slab with Cl, CO and an adatom, a finer k-mesh than the energies' moved an energy of adsorption by up to 0.01 eV (0.5%), a wider cell (where the site was the same) by 0.01 eV (0.6%), and more held layers by 0.07 eV (3.3%), where the percentages are of those energies' mean size.", "method": "Plane-wave PAW DFT in our DFT code. rev-vdW-DF2 made the structures and vibrations, from starts that learned potentials proposed, and r²SCAN+rVV10, optB88-vdW and RPBE are single points on those structures. optB88-vdW is close kin to rev-vdW-DF2, so their agreement shows little, and RPBE has no dispersion, so it binds large fragments too weakly. A star marks what is adsorbed. Each fragment is alone in its cell on a clean face, where a film that grows is crowded and rough. Energies are electronic, with no zero-point energy unless they say so. The slab is Ru100, with its lowest 50 atoms held, in a cell of 1.59 nm² by 25 Å, with a dipole correction. Its k-mesh is 2×2 shifted for structures and 3×3 shifted for energies, which are extrapolated from a Gaussian smearing of 0.2 eV. Each energy had a search for lower electronic states. rev-vdW-DF2's also tested for a magnet, and the other methods have spin only where it found one. Wavenumbers are with the slab held still, so by the reduced mass the stretch of a bond to one of its atoms is too low, by up to about half where that atom is much the lighter. Reactants and products are each at their lowest found, and apart, from runs that aren't among those timed here. Atoms count as bonded within 1.22 times the sum of their covalent radii plus 0.1 Å, and hollows of different stacking aren't told apart.", "search": "The learned potential PET-MAD began 18 scans and 40 guesses with the bonds half made, and refined the lowest, which it also tried at 24 other places. Another learned potential climbed from 32 copies of the lowest tops. DFT tried 4 of the lowest paths, and a lower one may exist. Moves between sites and conformers are taken to be faster than the step. One calculator jumped between all these structures, which is the likely cause of any warning on its trajectory's energy.", "known_errors": ["Against 15 barriers of small molecules on Ru, Rh, Ir and NiAl, derived from measurements (three are those of functionals that match molecular beams, one of them RPBE), the mean absolute error was 0.41 eV (46% of the mean size) in rev-vdW-DF2, 0.50 (55%) in r²SCAN+rVV10, 0.35 (39%) in optB88-vdW and 0.16 (18%) in RPBE. On average rev-vdW-DF2 put the 7 from the gas 0.56 eV (77%) too low, the 5 splittings on the surface 0.29 eV (31%) too low and the 3 recombinations 0.28 eV (22%) too high. In rev-vdW-DF2, 29 differences between them of over 0.2 eV (0.87 on average) were 58% off, and 86% had the right sign. So rev-vdW-DF2 missed our pass mark (0.2 eV and 25%, with differences under 50% off and 85% right in sign). RPBE met it. Trends between faces are barely tested. No measured case had a halogen, a precursor or a large ligand, or was on Mo or a silicide.", "In all 26 whole reactions that were checked against tabulated enthalpies (of metal halides, carbonyls and RuO₄), all four methods put the way from the gaseous precursor to the film too far uphill, by a mean 1.6 to 1.9 eV a molecule (47% to 57% of the mean size). Their spread doesn't show this error, and how it's shared among the steps is unknown.", "A random 162 steps were searched again on PET-MAD alone, about three times as hard and from another seed. In rev-vdW-DF2 its top was over 0.1 eV lower (about 14% of a typical barrier) in 24, and that much higher in 11. Only 10 of the lower ones were converged saddles that lead to the products, and those were at most 0.5 eV lower.", "As a test of the program alone, VASP made r²SCAN+rVV10 single points on the same structures for 1099 steps of smaller fragments without spin. Its barriers differed from our DFT code's by a mean 0.004 eV (0.6% of their mean size), and by at most 0.03."], "outcome": "The top is a saddle that was converged on DFT's forces, with a negative curvature along its mode. DFT relaxations from its two sides gave the structures before and after it. Those could stop at 0.05 eV/Å, so either may be a shelf and no true minimum.", "top_above_the_reactants_eV": {"rev-vdW-DF2": 0.15, "r²SCAN+rVV10": 0.2, "optB88-vdW": 0.16, "RPBE": 0.14, "range": "0.06 eV, 37% of their mean size (0.05 eV without RPBE)"}, "reaction_energy_eV": {"rev-vdW-DF2": -0.11, "r²SCAN+rVV10": -0.06, "optB88-vdW": -0.1, "RPBE": -0.36, "range": "0.30 eV, 190% of their mean size (0.05 eV without RPBE)", "signs": "agree"}, "rates": {"about": "By transition-state theory, at kT/h over the highest in free energy of the top and the two sides, with no tunnelling, diffusion or count of equivalent paths. Where two fragments meet, a constant is per site, and is to be multiplied by both coverages. The adsorbate's atoms vibrate harmonically on a rigid slab, with imaginary modes and those under 50 cm⁻¹ raised to that, which understates the entropy of what is loosely bound.", "°C": [200, 300, 400], "forward": {"rev-vdW-DF2_zero_point_change_to_the_top_eV": -0.03, "rev-vdW-DF2_prefactor_over_the_top_at_300_°C_per_s": "2.0e+12", "log10_rate_constant_per_s": {"rev-vdW-DF2": [11.0, 11.2, 11.4], "r²SCAN+rVV10": [10.4, 10.8, 11.0], "optB88-vdW": [10.8, 11.1, 11.3], "RPBE": [11.1, 11.3, 11.5], "range": [0.7, 0.5, 0.5], "range_without_RPBE": [0.6, 0.4, 0.4]}}, "backward": {"rev-vdW-DF2_zero_point_change_to_the_top_eV": -0.02, "rev-vdW-DF2_prefactor_over_the_top_at_300_°C_per_s": "7.4e+11", "log10_rate_constant_per_s": {"rev-vdW-DF2": [9.2, 9.7, 10.0], "r²SCAN+rVV10": [9.3, 9.7, 10.1], "optB88-vdW": [9.2, 9.7, 10.0], "RPBE": [6.7, 7.6, 8.3], "range": [2.6, 2.1, 1.8], "range_without_RPBE": [0.1, 0.0, 0.1]}}}, "in_rev-vdW-DF2": {"apart": {"RuH(PF2)2(PF3)2*": "Ru to 3 Ru; P to 1 Ru; P to 3 Ru; H to 1 Ru", "RuH(PF2)(PF3)2*": "Ru to 3 Ru; P to 3 Ru; H to 1 Ru", "PF2*": "P to 3 Ru"}, "along_the_path": {"before": {"eV_against_the_top_on_the_structures_mesh": -0.17, "parting_Ru1–P14_Å": 2.39, "bonded": "Ru to 3 Ru; P to 3 Ru (×2); H to 1 Ru"}, "top": {"eV_against_the_top_on_the_structures_mesh": 0.0, "parting_Ru1–P14_Å": 2.86, "bonded": "Ru to 3 Ru; P to 2 Ru; P to 3 Ru; H to 1 Ru"}, "after": {"eV_against_the_top_on_the_structures_mesh": -0.07, "parting_Ru1–P14_Å": 3.8, "bonded": "Ru to 3 Ru; P to 1 Ru; P to 3 Ru; H to 1 Ru"}}, "at_the_top": {"bonds_to_the_slab_Å": {"Ru1–Ru(s)": [2.71, 2.73, 2.81], "P11–Ru(s)": [2.3, 2.87], "P14–Ru(s)": [2.3, 2.34, 2.95], "H16–Ru(s)": [1.79]}, "own_bonds_Å": {"Ru1–P3": 2.22, "F2–P3": 1.58, "P3–F4": 1.58, "P3–F5": 1.58, "Ru1–P7": 2.22, "F6–P7": 1.57, "P7–F8": 1.57, "P7–F9": 1.58, "Ru1–P11": 2.29, "F10–P11": 1.61, "P11–F12": 1.62, "Ru1–P14": 2.86, "F13–P14": 1.64, "P14–F15": 1.61, "Ru1–H16": 1.85}, "bader_charge_e": -0.51, "bader_charges_e": {"Ru1": 0.05, "F2": -0.79, "P3": 2.37, "F4": -0.81, "F5": -0.8, "F6": -0.79, "P7": 2.42, "F8": -0.79, "F9": -0.79, "F10": -0.79, "P11": 1.46, "F12": -0.81, "F13": -0.8, "P14": 1.35, "F15": -0.79}, "work_function_eV": {"clean": 5.29, "with_it": 5.73}, "d_band_centre_of_the_bonded_atoms_when_clean_eV": -1.46, "largest_move_of_a_slab_atom_Å": 0.08, "wavenumbers_cm-1": "7 23 29 38 40 51 57 67 87 110 127 137 148 155 158 169 186 189 195 202 205 209 233 268 281 301 348 351 355 367 380 389 392 421 485 496 684 704 740 746 795 811 823 828 842 859 970 1259", "structure_Å": "Ru1 0.00 0.00 2.29; F2 -1.92 0.02 4.94; P3 -1.93 0.14 3.37; F4 -3.11 -0.88 3.10; F5 -2.80 1.46 3.28; F6 1.18 0.77 5.26; P7 1.18 -0.34 4.14; F8 0.89 -1.58 5.06; F9 2.74 -0.52 4.00; F10 -0.53 3.08 3.26; P11 0.35 2.26 2.18; F12 1.77 2.66 2.86; F13 0.90 -3.46 2.63; P14 -0.42 -2.80 1.92; F15 -1.33 -2.95 3.23; H16 1.68 -0.20 1.54; Ru(s) -1.23 0.78 0.00; Ru(s) 0.12 -1.53 0.03; Ru(s) 1.48 0.75 0.03; Ru(s) 0.13 3.14 0.06; Ru(s) -1.23 -3.91 0.08; Ru(s) 1.53 -3.94 0.01"}}, "notes": ["Whatever has over nine atoms other than H is in a wider cell than the rest. Each energy is taken against its own cell's clean slab."], "doubts": ["Some of these results are doubtful; see the notes after them."], "notes_on_the_results": {"doubts": ["On a rigid slab the saddle has no imaginary mode, so its lowest one is left out of the rates."]}, "run_times": ["a search for a fragment's poses with the learned potential PET-MAD (116 atoms): 972 s on 16 vCPUs (AMD EPYC).", "a search for a step's saddles with the learned potential PET-MAD (116 atoms): 2,230 s on 16 vCPUs (AMD EPYC).", "rev-vdW-DF2 search for a saddle and its ends in our DFT code, with the learned potential PET-MAD choosing the steps, 2 runs (116 atoms): 2,535 to 8,475 s each on 16 vCPUs (Intel Xeon).", "rev-vdW-DF2 relaxation of a slab in our DFT code (100 atoms): 82 s on 16 vCPUs (AMD EPYC).", "rev-vdW-DF2 single point on a slab in our DFT code, with a search for lower electronic states, 3 runs (100 to 116 atoms): 47 to 1,176 s each on 16 vCPUs (AMD EPYC).", "r²SCAN+rVV10 single point on a slab in our DFT code, with a search for lower electronic states, 2 runs (100 to 116 atoms): 266 to 751 s each on 16 vCPUs (AMD EPYC, Intel Xeon).", "optB88-vdW single point on a slab in our DFT code, with a search for lower electronic states, 2 runs (100 to 116 atoms): 78 to 121 s each on 16 vCPUs (AMD EPYC).", "RPBE single point on a slab in our DFT code, with a search for lower electronic states, 2 runs (100 to 116 atoms): 54 to 155 s each on 16 vCPUs (AMD EPYC, Intel Xeon).", "searches for saddles and their ends with a learned potential, and not DFT (116 atoms): 19 s on one shared H100.", "rev-vdW-DF2 force constants of an adsorbate by finite differences in our DFT code, 3 runs (116 atoms): 1,138 to 1,545 s each on 16 vCPUs (AMD EPYC, Intel Xeon)."]}